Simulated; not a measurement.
{"formula": "Ba8AgAu3", "space_group": "R-3m", "property": "one free layer's structure and bands, and the energy to peel it off the crystal", "method": {"name": "r²SCAN+rVV10", "program": "dft", "known_error": "In our tests its exfoliation energies lay within the wide scatter of measurements for three crystals and 35% under the one measurement for a fourth, and of gapless layers only graphene has been compared, whose work function it put 0.3 eV too low."}, "notes": ["The layer's values leave out spin–orbit coupling.", "The layer was relaxed with about 14 Å of vacuum between its images, keeping its symmetry, and wasn't tested for distortions or unstable vibrations. Its cell is converged to about 0.3% by its stress, with any steps made between relaxations in fixed cells.", "The space group and the ground state are the bulk crystal's, as are the sizes of the errors in the later notes, though their warnings about the method hold for the layer too."], "caution": "Some of these results are doubtful; see the notes after them.", "values": {"exfoliation_energy_meV_per_Å2": 29.4, "exfoliation_energy_meV_per_atom": 190, "layer_band_gap_eV": 0.0, "layer_states_at_fermi_level_per_eV_per_atom": 0.61, "layer_work_function_eV": 2.62, "layer_magnetic_order": "none", "layer_thickness_between_outermost_nuclei_Å": 3.44, "layer_strain_when_freed_percent": 0.9, "layer_spacing_in_the_crystal_Å": 7.41, "shortest_contact_between_layers_Å": 4.67}, "structure": {"free_layer": {"layer_group_in_its_standard_setting": "p-3m1", "cell": {"a": 9.565, "b": 9.565, "gamma": 120.0}, "columns": ["element", "x", "y", "height_Å"], "atoms": [["Ba", 0.1691, 0.3383, -1.719], ["Ba", 0.1691, 0.8308, -1.719], ["Ba", 0.6617, 0.8308, -1.719], ["Ba", 0.6667, 0.3333, -1.701], ["Ba", 0.3333, 0.6667, 1.701], ["Ba", 0.3383, 0.1691, 1.719], ["Ba", 0.8308, 0.1691, 1.719], ["Ba", 0.8308, 0.6617, 1.719], ["Ag", 0.0, 0.0, 0.0], ["Au", 0.0, 0.5, 0.0], ["Au", 0.5, 0.0, 0.0], ["Au", 0.5, 0.5, 0.0]], "relaxed_in": "r²SCAN+rVV10"}, "bulk_crystal": {"cell": {"a": 9.475, "c": 22.222}, "sites": [["Ba", "6c", 0, 0, 0.253], ["Ba", "18h", 0.1636, 0.8364, 0.5861], ["Ag", "3a", 0, 0, 0], ["Au", "9e", 0.5, 0, 0]], "relaxed_in": "r²SCAN+rVV10", "starting_structure": "a calculated one from the Alexandria database"}}, "ground_state": {"method": "r²SCAN+rVV10", "program": "dft", "energy_above_hull_meV_per_atom": 33, "magnetic_order": "ferromagnetic", "kind_of_order_is_decided_in_this_method": false}, "notes_on_the_results": {"notes": ["Those differ slightly, which adds to the error of any difference between the runs, and can by itself fail a check.", "The crystal's moments died in the free layer, and its values are without them. A run can lose moments even where they would lower its energy, so the layer may still be magnetic.", "The shortest contact between the crystal's layers is Ba–Ba, which may be partly a chemical bond, unlike those in the van der Waals crystals of our tests.", "The remaining notes are on the crystal's structure and ground state.", "The magnetic order is undecided, since a rougher run with opposed spins, which are slight within the atomic spheres, ended near or below parallel spins and wasn't followed up. DFT often gives a metal weak moments that the real one lacks, so this one's may not be real."]}, "run_times": {"this_property": ["r²SCAN+rVV10 single point, 10 runs (12 atoms, 324 k-points, spin-polarised): 70 s to 5.8 min each on 16 vCPUs, summing to 29 min.", "r²SCAN+rVV10 single point, 3 runs (12 atoms, 36 k-points, spin-polarised, cell with vacuum): 51 to 67 s each on 16 vCPUs, summing to 2.9 min.", "r²SCAN+rVV10 single point (12 atoms, 36 k-points, cell with vacuum): 52 s on 4 vCPUs (Intel Xeon).", "r²SCAN+rVV10 relaxation in a fixed cell, 3 runs (12 atoms, 36 k-points, cell with vacuum): from 53 s (3 steps) to 81 s (4 steps) on 16 vCPUs (AMD EPYC), summing to 3.2 min.", "r²SCAN+rVV10 single point with band energies (12 atoms, 36 k-points, bands at 46 k-points, cell with vacuum): 49 s on 16 vCPUs (AMD EPYC).", "Together these used 9.7 vCPU-hours."]}}